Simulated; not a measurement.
{"material": "amorphous Si₇₅Zr₂₅ oxynitride with 62% N", "nominal_atomic_percent": {"N": 37.46, "O": 22.96, "Si": 29.68, "Zr": 9.89}, "how_its_cells_were_made": "The learned potential PET-MAD-S 1.6 cooled 6 melts of about 101 atoms (starting temperature 3600 to 4200 K) at 80 to 92 K/ps, with its pressure corrected to DFT's, to 45% of their starting temperature, and then to 300 K in a few ps. VASP, in r²SCAN+rVV10 without spin, then relaxed each glass's atoms and volume at 0 K. Springs kept the hot anions from pairing. So fast a quench leaves more disorder than a real glass has, and the composition may really crystallise or unmix.", "cells": 6, "density": {"method": "The volume that VASP's r²SCAN+rVV10 gave after the learned potential's quench.", "known_error": "It was 4% from the measured density (root mean square) in 45 oxide glasses and dense films.", "g_per_cm3": 3.62}, "thermal_conductivity": {"method": "Calculated by the harmonic theory of Allen and Feldman, in r²SCAN+rVV10 without spin, by our plane-wave PAW DFT code. That relaxed each cell's atoms again at its volume, to 0.003 eV/Å, and found its force constants by perturbation theory, at 500 eV and Γ. They were interpolated to 4×4×4 wavevectors, with the long-ranged forces of the Born charges. A mode's diffusivity sums its couplings to the others by the heat flux, and we gave that sum's delta function a Gaussian's standard deviation of 1.6 meV, which is four spacings of the lower half of the modes. The modes have Bose–Einstein statistics, and the structure is frozen at every temperature. Anharmonicity, the long free paths of sound waves, any electrons' heat and a film's interfaces are left out.", "known_error": "It usually reads low, and it failed its check on films. For about 55 bulk oxide glasses at room temperature, it gave a median 0.8 of the measured value, and 0.65 to 1.1 for eight in ten. About a quarter of those were measured as diffusivities, which we multiplied by our own heat capacities. For 19 oxide and nitride films the median was 0.8 too, but that range was 0.5 to 1.6, and it predicted the changes between one laboratory's films no better than assuming none. In–Zn and In–Ga–Zn oxides read 0.45 to 0.75, and no oxide of Hf or Zr could be checked. Other temperatures are nearly unchecked, and the cold values can be much lower still, as Si₃N₄'s was at 100 K.", "numerical_tests": "In tests on three to fourteen oxide cells each, other k-points, a higher cutoff or HSE06 moved the value at 300 K by under 2%. Twice the atoms moved Al₂O₃'s by 2%, and SiO₂'s by −1 ± 8%. VASP's force constants, with our own sum, agreed within 3% in two cells.", "at_300_k_w_per_m_k": 0.967, "its_standard_error_over_the_cells": 0.01, "by_cell_at_300_k_w_per_m_k": {"1": 0.947, "2": 0.925, "3": 0.971, "4": 0.981, "5": 0.978, "6": 1.0}, "thermal_diffusivity_at_300_k_mm2_per_s": 0.464, "by_temperature_w_per_m_k": {"100 K": 0.405, "150 K": 0.607, "200 K": 0.761, "250 K": 0.878, "300 K": 0.967, "400 K": 1.09, "500 K": 1.16, "600 K": 1.21}}, "minimum_thermal_conductivity": {"method": "Cahill and Pohl's formula, for comparison, with the speeds of sound from Voigt's averages of VASP's r²SCAN+rVV10 elastic constants. For those a learned potential proposed how the ions follow a strain.", "known_error": "For about 75 oxides and nitrides, the value at 300 K was a median 1.0 times the measured one, and 0.7 to 1.6 for eight in ten. Such cells' Young's moduli average about a fifth under the measured ones, so the speeds are probably a tenth low.", "longitudinal_and_transverse_speeds_km_per_s": [7.67, 4.28], "at_300_k_w_per_m_k": 1.3, "at_high_temperature_w_per_m_k": 1.7}, "thermodynamics": {"method": "Our harmonic sums over the same r²SCAN+rVV10 modes of our DFT code, at constant volume.", "known_error": "They weren't checked against measurements. They leave out anharmonicity, expansion, the glass transition and the configurational entropy.", "heat_capacity_j_per_g_k": {"100 K": 0.177, "150 K": 0.3, "200 K": 0.408, "250 K": 0.5, "300 K": 0.576, "400 K": 0.687, "500 K": 0.759, "600 K": 0.807}, "vibrational_entropy_at_300_k_j_per_k_and_mole_of_atoms": 13.0, "zero_point_energy_mev_per_atom": 99.3}, "vibrations": {"method": "Our sums over the same harmonic r²SCAN+rVV10 modes and Allen–Feldman diffusivities of our DFT code, with the cells pooled. A participation ratio is 1 where all atoms share a mode's energy equally.", "known_error": "They weren't checked against measurements. In four cells of various glasses, VASP's wavenumbers agreed within about 5 cm⁻¹ (root mean square). So small a cell describes the lowest band poorly, and overstates a localised mode's participation ratio.", "columns": ["per cent of the modes", "their mean diffusivity in mm²/s", "per cent of the conductivity at 300 K", "their mean participation ratio at Γ", "per cent of the infrared intensity at Γ, by the Born charges of every cell"], "by_wavenumber_per_cm": {"0 to 100": [3.1, 1.086, 11.8, 0.17, 0.3], "100 to 200": [11.4, 0.608, 23.6, 0.29, 1.6], "200 to 300": [12.7, 0.517, 20.7, 0.43, 3.1], "300 to 400": [13.0, 0.456, 16.7, 0.46, 4.5], "400 to 500": [11.5, 0.387, 11.0, 0.44, 8.5], "500 to 600": [9.5, 0.328, 6.4, 0.37, 10.0], "600 to 700": [8.0, 0.265, 3.6, 0.3, 9.6], "700 to 800": [7.2, 0.215, 2.1, 0.25, 13.9], "800 to 900": [7.5, 0.218, 1.7, 0.2, 19.6], "900 to 1000": [7.4, 0.24, 1.4, 0.19, 15.4], "1000 to 1100": [5.3, 0.223, 0.7, 0.14, 8.2], "1100 to 1200": [2.9, 0.193, 0.3, 0.07, 4.8], "1200 to 1300": [0.3, 0.041, 0.0, 0.02, 0.5]}}, "dielectric_response": {"method": "Perturbation theory in r²SCAN+rVV10 by our DFT code, on a shifted 2×2×2 mesh, with the ions' part from the harmonic modes at Γ. One soft mode can dominate that part in a cell, so these are medians over every cell.", "known_error": "These weren't themselves checked against measurements. In 356 oxide cells both constants were a median 2% above those of a method in VASP, whose static constant erred by about 25% against measured oxides. That one was 1.6 to 1.8 times too high for five of nine films with much La or Zr, and only 0.4 to 0.6 of the four highest measured constants, those of Nb₂O₅, SrTa₂O₆, LaLuO₃ and a bismuth borate.", "electronic_dielectric_constant": 4.2, "static_dielectric_constant": 10.8, "mean_born_charges_e": {"N": -2.55, "O": -2.16, "Si": 3.37, "Zr": 4.58}}, "run_times": ["r²SCAN+rVV10 relaxation, perturbation theory with a field and Allen–Feldman sums in our DFT code, 6 runs (99 to 101 atoms): 375 to 487 s each on 16 vCPUs (AMD EPYC)."]}